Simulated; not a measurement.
{"formula": "Ca4P6N12S", "space_group": "I-43m", "property": "piezoelectric response", "method": {"name": "r²SCAN, from the Berry phases and stresses of strained cells, the Born charges and the vibrations at Γ, at 0 K", "program": "dft", "known_error": "In our tests of r²SCAN on three crystals like wurtzite, d₃₃ was 2 to 20% from the measured one, and a soft crystal's coefficients, or those whose electrons' and atoms' parts largely cancel, can be much further off."}, "notes": ["The coefficients are the independent ones of one domain, in Voigt's notation, with x along a and y in the plane of a and b. e is for a held strain, and d for a free crystal. Both change sign in the inverted crystal.", "The remaining notes are on the crystal's structure and ground state.", "The gap in r²SCAN is typically 20 to 30% too narrow, by our tests."], "values": {"largest_longitudinal_e_C_per_m2": 1.21, "largest_longitudinal_d_pC_per_N": 9.3, "largest_shear_d_pC_per_N": 16.1, "size_of_hydrostatic_d_pC_per_N": 0.0, "largest_longitudinal_g_mV_m_per_N": 82.1, "largest_thickness_coupling_k2_percent": 6.1, "largest_shear_thickness_coupling_k2_percent": 14.9, "largest_clamped_film_e31f_C_per_m2": 1.19, "largest_harvesting_figure_GPa": 13.7, "e_C_per_m2": {"e14": 1.05}, "d_pC_per_N": {"d14": 16.1}, "elastic_constants_GPa": {"C11": 214, "C12": 116, "C44": 65.3}}, "structure": {"cell": {"a": 8.662}, "sites": [["Ca", "8c", 0.1802, 0.1802, 0.1802], ["P", "12d", 0.25, 0.5, 0], ["N", "24g", 0.1503, 0.1503, 0.4497], ["S", "2a", 0, 0, 0]], "relaxed_in": "r²SCAN", "starting_structure": "a guess, made by putting other elements into another crystal's structure, and relaxing or resizing it with learned potentials"}, "ground_state": {"method": "r²SCAN", "program": "dft", "energy_above_hull_meV_per_atom": 1, "magnetic_order": "none"}, "notes_on_the_results": {"notes": ["The longitudinal e is largest in size along [111], at +1.21 C/m². Of that, −0.08 comes from the electrons with the atoms held, and +1.29 from the atoms' shifts, to which the vibration at 102 cm⁻¹ (63% N and 28% Ca, by kinetic energy) gives +1.05.", "A plate's most nearly longitudinal thickness vibration has a coupling k² of up to 6.1%, with the plate's normal along [111]. Along it, the static permittivity with the cell held is 10.9, and the stiffness against stretching is 235 GPa. A shear thickness vibration's k² is up to 14.9%, with the normal along [110]. Its motion is along (x, y, z) = (0.00, 0.00, 1.00), with an e of 1.05 C/m² in size and a stiffness at zero field of 65.3 GPa. The static permittivity along that normal is 10.9.", "In a film that its substrate holds in the plane, the transverse coefficient e₃₁,f, which is the charge on its faces for a stretch in the plane, is up to 1.19 C/m² in size, with the film's normal along (x, y, z) = (0.51, 0.51, 0.69). With that normal, e₃₁,f is −1.19 C/m² for a stretch along (x, y, z) = (0.71, −0.71, 0.00), against −0.92 for one across that. Of the −1.19, +0.08 comes from the electrons with the atoms held, and −1.27 from the atoms' shifts, to which the vibration at 102 cm⁻¹ (63% N and 28% Ca, by kinetic energy) gives −1.03. The harvesting figure e₃₁,f²/ε is up to 13.7 GPa, with the normal along (x, y, z) = (0.52, 0.52, 0.68), where the film's relative permittivity is 11.7.", "In size, the largest longitudinal d is 9.3 pC/N, along [111]. The largest voltage coefficient g of a plate with electrodes on its faces, which is d over the free crystal's permittivity, both along its normal, is 82.1 mV m/N, along [111]. The largest shear coefficient of any cut is 16.1 pC/N in size, with the field along [001], and the shear in the plane normal to the field. The crystal isn't polar, so an equal pressure on all sides gives no polarisation."]}, "run_times": {"this_property": ["r²SCAN DFPT Γ-point phonons, permittivity and Born charges with their ground state (23 atoms, 3×3×3 k-mesh, further k-points of its own for the field's response): 29 s on 16 vCPUs (AMD EPYC).", "r²SCAN single point with Berry-phase polarisation, 3 runs (23 atoms, 4×4×4 k-mesh): 14 to 19 s each on 4 vCPUs (AMD EPYC), summing to 52 s.", "Together these used 11 vCPU-minutes."]}}